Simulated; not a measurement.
{"compound": "Dy(C10H10F7O2)3(phen)", "formula": "C42H38DyF21N2O6", "g_per_mol": 1228.2, "ligands_with_charges_guessed_from_their_bond_lengths": {"C10H10F7O2": "CC(C)(C)C(=O)C=C([O-])C(F)(F)C(F)(F)C(F)(F)F, bound by 2 O", "phen": "c1cnc2c(c1)ccc1cccnc12, bound by 2 N"}, "crystal": "The start is a measured structure (at 120 K, Gao et al., 2016, doi:10.1039/C5CE02571K; COD 7224102). As it's used here, it's in P2_1/c and is made of molecules, with 4 C42H38DyF21N2O6 in a primitive cell.", "method": "Plane-wave PAW DFT in VASP 6.6.1, at 520 eV, without spin–orbit coupling. rev-vdW-DF2 relaxed the crystal, with its cell and in its starting symmetry unless a mode at Γ proved clearly unstable, and the free molecule. r²SCAN-D4, r²SCAN+rVV10 and, in all but the dearest crystals, PBE0-D4 are single points on those structures. The compound is taken to stay this crystal and to evaporate whole: melting, other crystal forms, the loss of a ligand and decomposition weren't calculated, so a value doesn't show that it can be sublimed. Each molecule is in a cube that keeps it over 9 Å from its images, with a dipole correction. The crystal's k-mesh is 2×1×1 for its energies, in a primitive cell of 13.9×17.3×19.8 Å, and repeats over at least 10.5 Å for its relaxation. PBE0's exact exchange is cut off at 7 Å in both phases. No larger or smaller molecule was tried in the vapour. Its vibrations weren't calculated, so it has no vapour pressure, and the crystal's stability is untested.", "known_errors": ["In a check against measurements, rev-vdW-DF2 met our marks for enthalpies and temperatures, but missed our mark for changes between like compounds. They're mostly halides, carbonyls, cyclopentadienyls and β-diketonates, with no amide or alkoxide. Some vibrations, single points and gases' shapes were redone after its first scores.", "On 69 measured crystals the enthalpy's mean error was 13% in rev-vdW-DF2, 13% in r²SCAN-D4, 19% in r²SCAN+rVV10 and 11% in PBE0-D4, with biases of +8%, +3%, +17% and +3%. Part of that is the measurements', as two of one compound differ by 13% on average, in the 39 that have several. In rev-vdW-DF2 the change between 92 like pairs was off by 14 kJ/mol (81% of its mean size), with the right sign in 40 of the 53 changes of 10 kJ/mol or more.", "On 29, the kelvins at which a measured pressure is reached were off by 8%, 12%, 8% and 12%, in that order of methods, and the pressures by a mean 1.0, 1.6, 1.0 and 1.7 powers of ten. For the 16 metal-organics, hypothetical packings included, log10 of the calculated pressure over the measured one averaged +1.2, +1.9, +0.1 and +2.4, and 9 M(acac)3's entropies of sublimation were 12 to 20% too high, which r²SCAN+rVV10's high enthalpies offset.", "Hypothetical packings were off by 24% in 25 enthalpies and 15% in 6 temperatures, in rev-vdW-DF2. The worst temperature, ZrBr4's, was off by -44%.", "A second DFT program, our DFT code, repeated 44 early crystals' static energies on the same structures. It differed by a mean 1.5% in r²SCAN+rVV10, but was always lower in rev-vdW-DF2: by 4 to 7% for compounds with carbon, and by up to 18% for halides.", "In small crystals, 680 eV (six tested) or finer grids (five) moved the static energies by 0.6% at most. Another 3 Å on the least vacuum and the mesh's least repeat (eleven) moved them by up to 0.3%, or 2% in SbI3. A larger cell for the vibrations moved six crystals' entropies by up to 1.6%, and their lowest optical modes by up to 7%, but in 39 whose first cell had forces of over 0.04 eV/Å it moved the entropy by up to 6%, and in 17 of those a low mode by 10 to 58%. ", "For a random 30 early molecules of over 35 atoms, a longer search of the gas's shapes, from another seed, gained at most 0.6 kJ/mol (0.3% of the static energy). "], "spin": {"net_unpaired_electrons": "0", "about": "No other spin of the crystal's own molecule was calculated. The 4f shell of Dy is held in the core, and isn't counted."}, "sublimation": [{"change": "Dy(C10H10F7O2)3(phen), crystal → Dy(C10H10F7O2)3(phen), gas", "static_energy_kJ_per_mol": {"rev-vdW-DF2": 197.1, "r²SCAN-D4": 177.5, "r²SCAN+rVV10": 220.8, "PBE0-D4": 162.5, "range": "58.3 kJ/mol, 31% of their mean size"}, "enthalpy_at_298_K_kJ_per_mol_guessed_as_2RT_less": {"rev-vdW-DF2": 192.2, "r²SCAN-D4": 172.5, "r²SCAN+rVV10": 215.9, "PBE0-D4": 157.6, "range": "58.3 kJ/mol, 32% of their mean size"}}], "parts_of_the_first_static_energy_kJ_per_mol": {"parting_the_rigid_molecules_in_rev-vdW-DF2": 220.9, "their_relaxing_in_the_gas_in_rev-vdW-DF2": -23.7, "the_D4_term_of_r²SCAN-D4": 124.9, "the_D4_term_of_PBE0-D4": 192.0}, "in_rev-vdW-DF2": {"mean_bonds_Å": {"measured": {"Dy–O": 2.316, "Dy–N": 2.558}, "relaxed_crystal": {"Dy–O": 2.316, "Dy–N": 2.563}, "gas": {"Dy–O": 2.312, "Dy–N": 2.549}}, "crystal": {"density_g_per_cm3": 1.749, "short_contacts_between_molecules_Å": {"C···H": 2.76, "F···H": 2.51, "C···C": 3.43}, "space_group": "P2_1/c", "hall_symbol": "-P 2ybc", "cell_Å_and_degrees": [13.937, 19.845, 17.274, 90.0, 102.457, 90.0], "fractional_sites": "Dy 0.2244 0.0561 0.2185; F 0.2122 0.7293 0.4005; F 0.1152 0.7857 0.4620; F 0.2743 0.7830 0.5110; F 0.1603 0.4251 0.2248; F 0.1888 0.4102 0.1053; F 0.3115 0.4238 0.2079; F 0.5684 0.0589 0.3072; F 0.7013 0.0661 0.2587; F 0.6726 0.1417 0.3438; F 0.0947 0.9245 0.4154; F 0.2300 0.9149 0.5095; F 0.1319 0.2710 0.0795; F 0.0535 0.3195 0.1638; F 0.4711 0.1558 0.0864; F 0.5830 0.0743 0.1073; F 0.1596 0.8399 0.3197; F 0.3148 0.8491 0.3862; F 0.3056 0.2941 0.1712; F 0.2447 0.3095 0.2787; F 0.5149 0.1901 0.2418; F 0.6449 0.1854 0.1877; O 0.2118 0.9782 0.3155; O 0.1869 0.1668 0.1801; O 0.3728 0.0901 0.1910; O 0.3065 0.1012 0.3369; O 0.0856 0.0852 0.2653; O 0.3036 0.9594 0.1904; N 0.1979 0.0569 0.0664; N 0.0941 0.9750 0.1446; C 0.1173 0.9247 0.9131; C 0.0610 0.8855 0.9507; C 0.2226 0.0267 0.9134; C 0.9935 0.8616 0.0705; C 0.2623 0.0847 0.9518; C 0.9874 0.8799 0.1465; C 0.2949 0.0255 0.4401; C 0.0569 0.2013 0.2435; C 0.4413 0.9925 0.1404; C 0.1655 0.9837 0.9505; C 0.0505 0.9012 0.0293; C 0.2473 0.0982 0.0283; C 0.0397 0.9368 0.1817; C 0.1558 0.0010 0.0283; C 0.0989 0.9584 0.0691; C 0.2377 0.9785 0.3906; C 0.1258 0.2093 0.1967; C 0.4358 0.0601 0.1594; C 0.3283 0.0859 0.4102; C 0.0423 0.1386 0.2793; C 0.3750 0.9436 0.1593; C 0.3234 0.1991 0.4694; C 0.4774 0.1591 0.4303; C 0.4301 0.1105 0.5501; C 0.9334 0.0638 0.3397; C 0.8948 0.1877 0.3261; C 0.0470 0.1473 0.4213; C 0.3105 0.8259 0.1659; C 0.4924 0.8474 0.1918; C 0.3899 0.8606 0.0541; C 0.2049 0.7856 0.4432; C 0.2213 0.3960 0.1832; C 0.6300 0.1024 0.2821; C 0.1957 0.9180 0.4284; C 0.1325 0.2789 0.1589; C 0.5152 0.1077 0.1408; C 0.2185 0.8489 0.3931; C 0.2273 0.3184 0.1978; C 0.5750 0.1474 0.2128; C 0.3903 0.1375 0.4661; C 0.9771 0.1347 0.3400; C 0.3911 0.8691 0.1429; H 0.1256 0.9121 0.8532; H 0.0233 0.8411 0.9213; H 0.2337 0.0140 0.8544; H 0.9549 0.8173 0.0415; H 0.3051 0.1199 0.9243; H 0.9432 0.8511 0.1798; H 0.3128 0.0156 0.5034; H 0.0125 0.2445 0.2520; H 0.5013 0.9761 0.1138; H 0.2779 0.1434 0.0607; H 0.0384 0.9515 0.2425; H 0.2605 0.1858 0.4954; H 0.2954 0.2194 0.4094; H 0.3661 0.2387 0.5066; H 0.5178 0.2001 0.4664; H 0.4518 0.1768 0.3691; H 0.5287 0.1169 0.4305; H 0.4749 0.1498 0.5859; H 0.4776 0.0660 0.5497; H 0.3712 0.0968 0.5804; H 0.9915 0.0255 0.3534; H 0.8867 0.0518 0.2814; H 0.8878 0.0606 0.3843; H 0.8490 0.1805 0.3700; H 0.8469 0.1833 0.2666; H 0.9232 0.2396 0.3333; H 0.0805 0.1978 0.4239; H 0.1064 0.1096 0.4327; H 0.0055 0.1436 0.4687; H 0.3235 0.7725 0.1544; H 0.2372 0.8399 0.1311; H 0.3094 0.8320 0.2290; H 0.5522 0.8769 0.1759; H 0.5051 0.7939 0.1804; H 0.4967 0.8537 0.2558; H 0.4474 0.8909 0.0360; H 0.3185 0.8755 0.0168; H 0.4032 0.8075 0.0415"}, "gas": {"Dy(C10H10F7O2)3(phen)": {"search": "The learned potential OrbMol-v2 relaxed 112 shaken starts, with any groups turned, and no other isomer tried. DFT relaxed the shape that it has in the crystal's start, and the potential's lowest. The second ended lower, by 9.6 kJ/mol.", "ligand_atoms_at_bonding_distance": "Dy has 2 N and 6 O", "dipole_D": 9.82, "structure_Å": "Dy 0.678 -0.101 0.177; F -3.227 -3.776 3.480; F -3.530 -4.454 1.411; F -2.663 -2.473 1.808; F 0.224 3.838 -2.640; F -0.342 1.797 -3.254; F -0.570 3.468 -4.653; F -3.737 0.244 -0.327; F -5.203 1.600 0.594; F -5.404 1.026 -1.519; F 0.716 -4.942 1.134; F -1.197 -5.518 0.170; F 2.969 3.387 -2.375; F 3.897 2.163 -3.971; F -1.889 4.043 -0.520; F -3.449 3.787 1.032; F -1.408 -5.652 2.777; F -0.515 -3.656 3.104; F 1.545 1.720 -5.163; F 2.032 3.866 -4.853; F -2.962 2.199 -2.090; F -4.531 3.558 -1.322; O 0.090 -2.267 0.703; O 1.686 1.281 -1.382; O -0.990 1.478 -0.048; O -0.489 -0.906 -1.628; O 2.344 -1.345 -0.836; O -0.406 0.025 2.244; N 1.674 1.904 1.409; N 2.332 -0.663 2.023; C 3.417 2.414 4.659; C 3.747 1.125 4.968; C 2.366 4.041 3.079; C 3.722 -1.301 4.369; C 1.703 4.259 1.888; C 3.349 -2.285 3.476; C -1.018 -3.173 -1.228; C 3.073 -0.140 -2.732; C -1.933 1.822 2.135; C 2.717 2.724 3.450; C 3.402 0.046 4.092; C 1.373 3.157 1.077; C 2.650 -1.922 2.310; C 2.348 1.677 2.565; C 2.698 0.316 2.888; C -0.491 -3.198 0.058; C 2.466 1.058 -2.361; C -1.785 2.044 0.772; C -0.972 -2.007 -2.040; C 2.993 -1.308 -1.930; C -1.220 0.801 2.825; C -2.062 -3.377 -3.918; C -0.347 -1.610 -4.404; C -2.628 -0.957 -3.555; C 2.766 -3.773 -2.192; C 4.881 -2.762 -1.278; C 4.338 -2.557 -3.724; C -0.567 -0.515 4.866; C -2.931 0.282 4.584; C -1.078 1.935 5.051; C -2.706 -3.759 2.229; C 0.208 2.957 -3.664; C -4.517 1.330 -0.543; C -0.573 -4.508 0.862; C 2.756 2.315 -3.210; C -2.683 3.107 0.111; C -1.283 -4.393 2.249; C 1.641 2.717 -4.223; C -3.661 2.557 -0.976; C -1.511 -2.017 -3.477; C 3.747 -2.591 -2.310; C -1.448 0.621 4.333; H 3.687 3.233 5.331; H 4.282 0.895 5.892; H 2.629 4.873 3.737; H 4.259 -1.547 5.289; H 1.424 5.263 1.566; H 3.575 -3.336 3.660; H -1.470 -4.082 -1.612; H 3.683 -0.144 -3.630; H -2.657 2.426 2.678; H 0.848 3.290 0.128; H 2.318 -2.676 1.593; H -2.915 -3.694 -3.297; H -1.293 -4.164 -3.884; H -2.418 -3.304 -4.957; H -0.711 -1.526 -5.441; H 0.456 -2.365 -4.386; H 0.078 -0.644 -4.100; H -3.002 -0.889 -4.589; H -2.253 0.026 -3.246; H -3.474 -1.228 -2.902; H 1.939 -3.675 -2.914; H 2.332 -3.825 -1.184; H 3.293 -4.717 -2.400; H 5.598 -1.927 -1.334; H 5.428 -3.698 -1.474; H 4.472 -2.801 -0.257; H 5.111 -1.780 -3.831; H 3.560 -2.382 -4.484; H 4.811 -3.526 -3.945; H -0.749 -0.645 5.945; H 0.501 -0.293 4.720; H -0.782 -1.463 4.355; H -3.601 1.087 4.249; H -3.097 0.127 5.662; H -3.216 -0.643 4.058; H -1.709 2.776 4.729; H -0.025 2.204 4.861; H -1.206 1.809 6.139"}}}, "run_times": ["r²SCAN single point on a molecule, to choose its spin, in VASP (110 atoms): 221 s on 32 vCPUs (AMD EPYC).", "rev-vdW-DF2 relaxation of a crystal and its cell in VASP (440 atoms): 10,664 s on 32 vCPUs (AMD EPYC).", "single points on a crystal, up to r²SCAN+rVV10, in VASP (440 atoms): 5,431 s on 32 vCPUs (AMD EPYC).", "single points on a crystal, up to PBE0, in VASP (440 atoms): 45,348 s on 32 vCPUs (AMD EPYC).", "rev-vdW-DF2 single point on a molecule in its crystal's shape, in VASP (110 atoms): 479 s on 32 vCPUs (AMD EPYC).", "a search of a molecule's shapes, with the learned potential OrbMol-v2 (110 atoms): 2,243 s on 8 vCPUs (AMD EPYC).", "rev-vdW-DF2 relaxation of a molecule in VASP, 2 runs (110 atoms): 4,612 to 8,999 s each on 32 vCPUs (AMD EPYC).", "single points on a molecule, up to r²SCAN+rVV10, in VASP (110 atoms): 1,456 s on 32 vCPUs (AMD EPYC).", "single points on a molecule, up to PBE0, in VASP (110 atoms): 6,536 s on 32 vCPUs (AMD EPYC)."]}